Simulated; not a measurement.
{"property": "how strain changes a hop's barrier", "host": "zinc-blende ZnTe", "formula": "ZnTe", "defect": "an interstitial He", "symbol": "He_i", "method": "Plane-wave PAW DFT, in a supercell of 256 sites with one k-point away from Γ, Gaussian smearing of 0.01 eV and no symmetry, at 0 K and without vibrations, dispersion or spin–orbit coupling. The starts are the lowest form and the highest saddle of the lowest path for long-range travel that a search with elastic bands had found in r²SCAN, without strain and with an older build. r²SCAN relaxed the atoms to 0.005 eV/Å without strain, and to 0.01 at each strain of the series. The saddle, to twice those forces, came from a minimum-mode search that tested its curvature and order once but not its ends, and was mostly followed by relaxations across that mode and our own Newton steps along it. HSE06 and PBEsol each moved the atoms again, without strain. Each method has its own lattice and elastic constants, and its cutoff's middle is 450 eV in r²SCAN, 390 eV in HSE06 and 390 eV in PBEsol. Each relaxed cell was searched for lower electronic states. A strained one starts from the unstrained structure and magnetic order, so another form may come lower under strain. Dipoles come from the stress less the perfect supercell's, averaged over the defect's own symmetry.", "known_error": "This kind missed its check against measurements. The main methods missed five measured migration volumes, all small, by 93% of their mean size on average. Only one was in a host with a gap, germanium, where r²SCAN has the right sign but over twice the size. No saddle's anisotropy was checked. A migration volume can depend on the supercell's size, mostly in oxides and Ge. In r²SCAN a larger supercell changed 13 of 77 migration volumes by over 10% and 0.5 Å³, with a median of 19% among those. Ten of them were among the 32 in oxides, and two among the five in Ge.", "definitions": "Strain and stress are positive in tension. The conventional cell's a lies along x and its b in the plane of x and y, and tensors are listed as xx, yy, zz, yz, xz and xy. The elastic dipole is minus the formation energy's slope in the strain, with the atoms' chemical potentials fixed. The relaxation volume is that energy's slope in the pressure, where 1 Å³ is 6.24 meV/GPa. It's the crystal's change of volume at a fixed number of sites. An atom's listed neighbours are only its nearest, and may leave out bonds that are over about a tenth longer. The barrier is the saddle's energy over the lowest form's, which needn't lie beside it, and leaves out the defect's formation. The migration dipole is the saddle's less the mean over the lowest form's orientations, and a positive migration volume means that pressure raises the barrier. Under biaxial strain the crystal is a film on the named plane with a free face, and under uniaxial stress a bar along the named direction with free sides, both by linear elasticity. Slopes are for the printed orientation under each equivalent plane or direction. The series takes at each sign the one that lowers the energy most, as if the defect could turn, and does so for the form and the saddle separately, so it gives the easiest copy of this hop, which needn't be enough for long-range travel. The barrier's slopes hold only while a strain splits the lowest form's orientations by less than kT.", "notes": ["This charge needn't be the stable one at a given Fermi level."], "host_crystal": {"space_group": "F-43m", "a_b_c_Å": {"r²SCAN": [6.114, 6.114, 6.114], "HSE06": [6.146, 6.146, 6.146], "PBEsol": [6.066, 6.066, 6.066]}, "volume_per_atom_Å3": {"r²SCAN": 28.57, "HSE06": 29.02, "PBEsol": 27.9}, "bulk_modulus_GPa": {"r²SCAN": 50, "HSE06": 48, "PBEsol": 50}, "elastic_constants_in_r²SCAN_GPa": {"C11": 72, "C12": 39, "C44": 34}, "band_gap_eV": {"r²SCAN": 1.8, "HSE06": 2.16, "PBEsol": 1.24}, "gap_under_pressure_meV_per_GPa": {"r²SCAN": 101.0, "HSE06": 109.3, "PBEsol": 94.1}}, "lowest_form": {"charge": 0, "net_spin_μB": 0, "structure_in_r²SCAN": {"point_group_within_0.04_Å": "-43m", "in_words": "One He lies between the sites, with 4 Zn at 2.69 Å and 6 Te at 3.07 Å.", "nearest_atoms_Å": ["He 0.00 0.00 0.00", "Zn 1.55 -1.55 1.55", "Zn -1.55 1.55 1.55", "Zn -1.55 -1.55 -1.55", "Zn 1.55 1.55 -1.55", "Te -3.07 0.00 0.00", "Te 0.00 -3.07 0.00", "Te 3.07 0.00 0.00", "Te 0.00 3.07 0.00", "Te 0.00 0.00 3.07", "Te 0.00 0.00 -3.07"]}, "Bader_charges_and_volumes_in_r²SCAN": "He -0.06 e and 7.2 Å³; the perfect host's Te -0.61 e and 40.1 Å³; the perfect host's Zn +0.61 e and 17.0 Å³", "elastic_dipole_eV": {"r²SCAN": [1.4, 1.4, 1.4, 0.0, 0.0, 0.0], "HSE06": [1.3, 1.3, 1.3, 0.0, 0.0, 0.0], "PBEsol": [1.3, 1.3, 1.3, 0.0, 0.0, 0.0]}, "relaxation_volume_Å3": {"r²SCAN": 4.5, "HSE06": 4.4, "PBEsol": 4.1}}, "saddle": {"charge": 0, "net_spin_μB": 0, "structure_in_r²SCAN": {"point_group_within_0.04_Å": "3m", "in_words": "One He lies between the sites, with 3 Zn at 2.61 Å and 3 Te at 2.63 Å.", "nearest_atoms_Å": ["He 0.00 0.00 0.00", "Zn -0.71 0.71 2.41", "Zn -0.71 -2.41 -0.71", "Zn 2.41 0.71 -0.71", "Te 0.92 -0.92 -2.28", "Te -2.28 -0.92 0.92", "Te 0.92 2.28 0.92"]}, "Bader_charges_and_volumes_in_r²SCAN": "He -0.07 e and 7.1 Å³", "elastic_dipole_eV": {"r²SCAN": [2.5, 2.5, 2.5, 1.3, -1.3, 1.3], "HSE06": [2.4, 2.4, 2.4, 1.2, -1.2, 1.2], "PBEsol": [2.3, 2.3, 2.3, 1.2, -1.2, 1.2]}, "relaxation_volume_Å3": {"r²SCAN": 8.0, "HSE06": 8.0, "PBEsol": 7.5}}, "hop": {"largest_moves_between_its_ends": "He by (-1.5, 1.5, -1.5) Å", "barrier_eV": {"r²SCAN": 0.59, "HSE06": 0.55, "PBEsol": 0.54}, "migration_dipole_eV": {"r²SCAN": [1.1, 1.1, 1.1, 1.3, -1.3, 1.3], "HSE06": [1.1, 1.1, 1.1, 1.2, -1.2, 1.2], "PBEsol": [1.0, 1.0, 1.0, 1.2, -1.2, 1.2]}, "migration_volume_Å3": {"r²SCAN": 3.5, "HSE06": 3.6, "PBEsol": 3.3}, "slopes_of_the_barrier": {"meV_per_%_of_biaxial_strain": {"(0 0 1), (0 1 0), (1 0 0)": {"r²SCAN": -10, "HSE06": -10, "PBEsol": -9}}, "meV_per_%_of_strain_under_uniaxial_stress": {"[1 1 0], [1 0 -1], [0 1 1]": {"r²SCAN": -18, "HSE06": -17, "PBEsol": -16}, "[1 -1 0], [0 1 -1], [1 0 1]": {"r²SCAN": 8, "HSE06": 7, "PBEsol": 7}}}, "classical_rates_with_an_assumed_prefactor_of_1e13_per_s": {"at_400_°C": {"log10_of_hops_per_s": {"r²SCAN": 8.6, "HSE06": 8.9, "PBEsol": 9.0}, "factor_at_1_GPa_of_pressure": {"r²SCAN": 0.69, "HSE06": 0.68, "PBEsol": 0.7}, "range_of_the_methods_in_decades": 0.4}}}, "agreement_of_the_methods": "Each of the defect's volumes and slopes has 3 methods. Of the 5 that aren't close to zero, they agree on every sign, and their range is a median 7% of the largest size.", "series_in_r²SCAN": {"hydrostatic_pressure": {"volume_change_%": [-1.5, 0.0, 1.5], "pressure_GPa": [0.77, 0.0, -0.72], "lowest_form": {"change_in_formation_energy_meV": [21, 0, -20], "mean_distance_from_He_to_its_4_nearest_Zn_Å": [2.678, 2.691, 2.705]}, "saddle": {"change_in_formation_energy_meV": [38, 0, -36], "mean_distance_from_He_to_its_3_nearest_Zn_Å": [2.599, 2.612, 2.625]}, "barrier_eV": [0.606, 0.589, 0.573]}, "biaxial_strain_on_(0 0 1)_unless_another_is_named": {"strain_%": [-2.0, -1.0, 0.0, 1.0, 2.0], "stress_GPa": [-1.47, -0.71, 0.0, 0.66, 1.27], "volume_change_per_unit_strain": 0.91, "lowest_form": {"change_in_formation_energy_meV": [32, 14, 0, -11, -18], "mean_distance_from_He_to_its_4_nearest_Zn_Å": [2.675, 2.683, 2.691, 2.699, 2.708]}, "saddle": {"change_in_formation_energy_meV": [46, 23, 0, -22, -44], "mean_distance_from_He_to_its_3_nearest_Zn_Å": [2.594, 2.603, 2.612, 2.622, 2.631]}, "barrier_eV": [0.603, 0.598, 0.589, 0.578, 0.564]}, "uniaxial_stress_along_[1 1 0]_unless_another_is_named": {"strain_%": [-1.0, 0.0, 1.0], "stress_GPa": [-0.69, 0.0, 0.66], "volume_change_per_unit_strain": 0.45, "lowest_form": {"change_in_formation_energy_meV": [7, 0, -6], "mean_distance_from_He_to_its_4_nearest_Zn_Å": [2.687, 2.691, 2.695]}, "saddle": {"direction": ["[1 -1 0]", null, "[1 1 0]"], "change_in_formation_energy_meV": [-2, 0, -23], "mean_distance_from_He_to_its_3_nearest_Zn_Å": [2.61, 2.612, 2.619]}, "barrier_eV": [0.581, 0.589, 0.572]}}, "run_times": ["r²SCAN relaxation and search for lower states of the perfect supercell, in the DFT code (256 atoms): 494 s on 32 vCPUs (AMD EPYC).", "r²SCAN relaxation and search for lower states, in the DFT code (257 atoms): 622 s on 32 vCPUs (AMD EPYC 9755).", "r²SCAN relaxations and searches for lower states under strain of the perfect supercell, in the DFT code, 4 runs (256 atoms): 1,006 to 2,135 s each on 32 vCPUs (AMD EPYC 9755).", "r²SCAN relaxations and searches for lower states under strain, in the DFT code (257 atoms): 4,758 s on 32 vCPUs (AMD EPYC 9755).", "r²SCAN saddle search and search for lower states, in the DFT code (257 atoms): 2,622 s on 32 vCPUs (AMD EPYC 9755).", "r²SCAN saddle searches and searches for lower states under strain, in the DFT code (257 atoms): 4,670 s on 32 vCPUs (AMD EPYC 9755).", "HSE06 relaxation and search for lower states of the perfect supercell, in the DFT code (256 atoms): 110 s on one H100.", "HSE06 relaxation and search for lower states, in the DFT code (257 atoms): 112 s on one H100.", "HSE06 saddle search and search for lower states, in the DFT code (257 atoms): 115 s on one H100.", "PBEsol relaxation and search for lower states of the perfect supercell, in the DFT code (256 atoms): 418 s on 32 vCPUs (AMD EPYC 9755).", "PBEsol relaxation and search for lower states, in the DFT code (257 atoms): 432 s on 32 vCPUs (AMD EPYC 9755).", "PBEsol saddle search and search for lower states, in the DFT code (257 atoms): 504 s on 32 vCPUs (AMD EPYC 9755)."]}